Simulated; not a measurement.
{"formula": "LaTa7O19", "space_group": "P-6c2", "property": "lattice thermal conductivity", "of": {"temperature_K": 600}, "method": {"name": "the phonons' Boltzmann equation with three-phonon, four-phonon and isotope scattering, and wave-like tunnelling between branches, on forces from r²SCAN", "program": "The DFT code, phono3py 4.13 and FourPhonon 1.3, with our own scripts for the force constants", "known_error": "In our tests near 300 K, some in PBEsol, crystals that were too anharmonic for this method or had imaginary modes came out at 0.3 to 4 times the measured value."}, "notes": ["The crystal is taken as perfectly ordered, and any mixing of its elements on one kind of site, as in a solid solution, would usually lower the conductivity, and greatly if their masses differ widely.", "An element's sites are numbered in the order in which the structure lists them.", "Wavevectors q are in the reciprocal axes of the conventional cell.", "The values leave out spin–orbit coupling.", "The remaining notes are on the crystal's structure and ground state.", "In a wide-gap oxide of Ti, V, Nb, Ta, Mo or W, the gap in r²SCAN is typically 0 to 15% below the measured edge of absorption, by our tests.", "With spin–orbit coupling a gap in r²SCAN is usually too narrow, so it needn't be nearer the real one than the gap without."], "caution": "Some of these results are doubtful; see the notes after them.", "values": {"conductivity_W_per_m_K": null}, "structure": {"cell": {"a": 6.243, "c": 20.029}, "sites": [["La", "2a", 0, 0, 0], ["Ta", "2c", "1/3", "2/3", 0], ["Ta", "12l", 0.0265, 0.3351, 0.1563], ["O", "4g", 0, 0, 0.1327], ["O", "4h", "1/3", "2/3", 0.1681], ["O", "6k", 0.0425, 0.2905, 0.25], ["O", "12l", 0.0977, 0.3888, 0.0575], ["O", "12l", 0.4206, 0.0877, 0.6538]], "relaxed_in": "r²SCAN", "starting_structure": "a calculated one from the Materials Project"}, "ground_state": {"method": "r²SCAN", "program": "dft", "energy_above_hull_meV_per_atom": 0, "magnetic_order": "none"}, "notes_on_the_results": {"notes": ["The conductivity isn't settled, since at 600 K the calculated widths of its phonons are on average 13.5% of their frequencies, and we trust this perturbation theory only up to 8%. Without four-phonon scattering, whose calculated rates are unsure once they are so high, the mean width would be 8.6%. The fitted force constants give no imaginary phonon.", "The solution itself came to 1.62 W/(m K), as a mean over directions. That and the figures below may be far off, and count as no values. In our tests, crystals that were too anharmonic mostly came out at 0.4 to 0.9 times their measured conductivities, but CuI at 4 times. The force constants were fitted to the forces in 26 randomly displaced supercells, with Born charges found by perturbation theory with r²SCAN.", "By direction, the solution came to 1.30 W/(m K) in the plane of a and b, and 2.26 along c.", "The heat capacity is 3.03 MJ/(m³ K). In displacements as large as classical thermal motion's, the cubic forces are 17% of the harmonic ones. The strongest bonds set that figure, which says little of a loosely held atom. Over all the modes, most of which carry little heat, the phonons' widths are on average 13.5% of their frequencies, and would be 8.6% without four-phonon scattering. Four-phonon collisions make 19% of the scattering of those that carry the heat.", "Half of the heat is carried by phonons below 37 cm⁻¹, and nine tenths below 326, in a spectrum that reaches 988. Half is carried by free paths of over 7.5 nm, in modes that hold 0.16% of the heat capacity. Half is carried by phonons that are faster than 2.9 km/s, and half by those that live longer than 3.3 ps. These medians follow whichever modes still carry the heat, so more scattering can raise them.", "By frequency, in steps of 100 cm⁻¹ from zero, the shares of the heat are 71, 15, 3, 3, 2 and 3%, with 3% above 600. By branch, counted from the lowest at each wavevector, the first 6 carry 20, 20, 5, 3, 11 and 2%, and the other 156 together 39%.", "These are the 8 modes with the largest shares of the heat on this mesh of 75 wavevectors, each with its number of equivalent wavevectors, its frequency, speed and lifetime, and their joint share: branch 1 at q = (0, 0, 1/3), ×2, 17 cm⁻¹, 2.9 km/s, 76 ps, 14.8%; branch 2 at q = (0, 0, 1/3), ×2, 17 cm⁻¹, 2.9 km/s, 76 ps, 14.8%; branch 5 at q = (0, 0, 1/3), ×2, 39 cm⁻¹, 6.8 km/s, 9.7 ps, 10.1%; branch 2 at q = (1/5, 0, 0), ×6, 36 cm⁻¹, 2.5 km/s, 4.0 ps, 4.6%; branch 3 at q = (0, 0, 1/3), ×2, 32 cm⁻¹, 2.5 km/s, 17 ps, 3.1%; branch 4 at q = (0, 0, 1/3), ×2, 32 cm⁻¹, 2.5 km/s, 17 ps, 3.1%; branch 1 at q = (1/5, 0, 1/3), ×12, 35 cm⁻¹, 3.0 km/s, 0.99 ps, 2.9%; branch 10 at q = (0, 0, 1/3), ×2, 74 cm⁻¹, 5.9 km/s, 2.1 ps, 2.2%. The modes nearest Γ also stand for the longer waves that the mesh misses, so their shares, and those of the lowest frequencies, depend on the mesh. The four-phonon rates are sampled at random, so the lifetime and share of a mode that is scattered mostly that way can be far off.", "It would be 13% higher without four-phonon scattering, the same with one isotope of each element, and the same by relaxation times. Tunnelling between modes gives 62% of it, or 1.0 W/(m K), which is left out of the shares of the heat above. Our own correction for the longest sound waves, which phono3py's mesh samples poorly, has taken 2% off the conductivity. In grains of 100 nm, whose walls scatter every phonon, it is 1.47 W/(m K), or 91% as much. Of the heat in those grains, tunnelling aside, half is carried below 69 cm⁻¹ and nine tenths below 407, and the lowest three branches carry 33%. With the bulk crystal's tunnelling, the conductivity within such a grain is 1.29 W/(m K) along a, 1.29 along b and 1.83 along c. Tunnelling isn't calculated again for the mean values without four-phonon scattering, with one isotope of each element and in grains, but is held at 1.0 W/(m K).", "By the fitted force constants, the lowest optical mode at Γ is 42 cm⁻¹, moving the atoms mostly perpendicular to c, with 82% of its kinetic energy on Ta (72% on Ta2 and 11% on Ta1) and 11% on O; and the lowest mode of the waves that double the cell, at A, is 25 cm⁻¹, moving the atoms mostly perpendicular to c, with 77% of its kinetic energy on Ta (67% on Ta2) and 16% on O. Under 40 cm⁻¹ the fit can be off by tens of cm⁻¹, and can hide a weak instability.", "At 600 K its phonons are strongly damped. Heat then also shifts their frequencies, which is left out, and can change the value by a third or more.", "A separate calculation of its harmonic spectrum, by frozen waves, found no imaginary mode at its own wavevectors.", "The remaining notes are on the crystal's structure and ground state.", "The ground state's band edges weren't searched for again with spin–orbit coupling, so its gap with that may be too wide."]}, "run_times": {"this_property": ["Drawing of randomly displaced supercells: 4 s on 4 vCPUs (Intel Xeon).", "r²SCAN single point, 30 runs: from 19 s (162 atoms, 2 k-points) to 2.4 min (270 atoms, 2 k-points) on 16 vCPUs, summing to 25 min.", "r²SCAN DFPT permittivity and Born charges with their ground state (54 atoms, 32 k-points, further k-points of its own for the field's response): 59 s on 16 vCPUs (AMD EPYC).", "phono3py and FourPhonon, phonon Boltzmann transport with three-phonon scattering and randomly sampled four-phonon processes, after a fit of force constants to given forces (54 atoms, 75 three-phonon q-points): 11 min on 16 vCPUs (AMD EPYC).", "Together these used 10 vCPU-hours."]}}